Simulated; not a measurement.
{"formula": "CsPbHgCl5", "space_group": "C2/c", "property": "orbital make-up of the electronic states", "method": {"name": "r²SCAN+rVV10, with Löwdin's projections of the states", "program": "our DFT code", "known_error": "In our tests on 61 crystals, our DFT code and VASP agreed within 0.05 eV on a centre and 1 point on a share nine times in ten, but another choice of orbitals often changes a share by 10 to 60% of itself, and typically moves a centre by 0.1 eV, or by 0.3 for an early metal's d and 0.7 for a metal's p."}, "notes": ["Our DFT code projects the states on free atoms' orbitals, made orthogonal by Löwdin's method, and our own script averages over energy, so counts and shares are approximate.", "A shell's centre is the mean energy of the middle 80% of its filled states, over all its element's atoms, and its marks are the means around their 10% and 90% points. Its count includes its share of the bonds, so a formally empty shell has one too.", "Energies are from the valence-band top, and states are counted down to −17 eV. A shell may have gaps between its marks, so its centre is a mean and needn't be a level. Weight in a distant band can pull a mark far out, and the centre too.", "The shares of the highest filled and the lowest empty state are means over any states that are degenerate with them. Those within 0.3 eV can differ, since a flatter band nearby can outweigh that state.", "The empty d shell of Cs isn't projected on, so the other atoms' shares take in part of that weight.", "These states are calculated without spin–orbit coupling, which would split Cs 5p, Hg 5d and Pb 6p.", "The remaining notes are on the crystal's structure and ground state.", "Without spin–orbit coupling, the gap in r²SCAN+rVV10 of a halide of Tl or Pb is typically about 10% too narrow.", "With spin–orbit coupling a gap in r²SCAN+rVV10 is usually too narrow, so it needn't be nearer the real one than the gap without."], "caution": "Some of these results are doubtful; see the notes after them.", "structure": {"cell": {"a": 9.101, "b": 12.77, "c": 10.086, "beta": 111.11}, "sites": [["Cs", "4e", 0, 0.3535, 0.25], ["Pb", "4a", 0, 0, 0], ["Hg", "4e", 0, 0.684, 0.25], ["Cl", "4e", 0, 0.0908, 0.25], ["Cl", "8f", 0.113, 0.2104, 0.6007], ["Cl", "8f", 0.179, 0.4272, 0.9531]], "relaxed_in": "r²SCAN+rVV10", "starting_structure": "a calculated one from the Alexandria database"}, "values": {"filled_shells": {"Cs 5p": {"electrons_per_atom": 6.0, "centre_eV": -6.63, "lower_mark_eV": -6.7, "upper_mark_eV": -6.2}, "Pb 6s": {"electrons_per_atom": 2.0, "centre_eV": -5.99, "lower_mark_eV": -8.0, "upper_mark_eV": -0.4}, "Pb 6p": {"electrons_per_atom": 1.2, "centre_eV": null, "lower_mark_eV": null, "upper_mark_eV": -1.9}, "Hg 5d": {"electrons_per_atom": 10.0, "centre_eV": -5.8, "lower_mark_eV": -6.1, "upper_mark_eV": -3.8}, "Cl 3p": {"electrons_per_atom": 5.6, "centre_eV": -1.91, "lower_mark_eV": -4.1, "upper_mark_eV": -1.0}}, "shares_within_0.3_eV_of_the_valence_band_top_percent": {"Cl 3p": 75, "Pb 6s": 22, "Hg 5d": 1, "Pb 6p": 1, "the rest": 2}, "shares_within_0.3_eV_of_the_conduction_band_bottom_percent": {"Cl 3p": 26, "Pb 6p": 16, "the rest": 57}, "shares_of_the_highest_filled_state_percent": {"Cl 3p": 75, "Pb 6s": 23, "Hg 5d": 1, "the rest": 1}, "shares_of_the_lowest_empty_state_percent": {"Pb 6p": 25, "Cl 3p": 21, "the rest": 55}}, "ground_state": {"method": "r²SCAN+rVV10", "program": "our DFT code", "energy_above_hull_meV_per_atom": 77, "magnetic_order": "none"}, "notes_on_the_results": {"notes": ["Part of Pb 6p lies far down, among the s bands, which pull its lower mark down to −14.4 eV, and can pull its centre too, which comes out at −4.64 eV, so neither is given as a value.", "The highest energy at which Cs 5p holds most of the states is −6.55 eV, and the next band begins 0.45 eV above that.", "The rest of the states lies in shells that aren't named, such as most elements' outer s, or in no orbital, as between the atoms. At the conduction-band bottom it is so large that the named shells are a poor description. Most metals' empty p shells aren't projected on, so their neighbours' counts and shares take in part of that weight."]}, "run_times": {"this_property": ["Our DFT code, r²SCAN+rVV10 single point with density of states (16 atoms, 48 k-points, 384-point k-mesh for the density of states): 67 s on 16 vCPUs (Intel Xeon)."]}}